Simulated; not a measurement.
{"material": "amorphous Al₆₅Ca₁₉B₁₆ oxynitride with 38% N", "nominal_atomic_percent": {"Al": 29.81, "B": 7.34, "Ca": 8.71, "N": 20.57, "O": 33.57}, "how_its_cells_were_made": "The learned potential PET-MAD-S 1.6 cooled 6 melts of about 98 atoms (starting temperature 3300 to 3900 K) at 90 to 110 K/ps, with its pressure corrected to DFT's, to 45% of their starting temperature, and then to 300 K in a few ps. VASP, in r²SCAN+rVV10 without spin, then relaxed each glass's atoms and volume at 0 K. Springs kept the hot anions from pairing. So fast a quench leaves more disorder than a real glass has, and the composition may really crystallise or unmix.", "caution": "Some of these results are doubtful; see the notes after them.", "cell": "Number 1 of 6. One cell's values scatter about the glass's.", "atoms_in_the_cell": {"Al": 29, "B": 7, "Ca": 9, "N": 20, "O": 33}, "structure": {"method": "A learned potential's quench, last relaxed in r²SCAN+rVV10 by our DFT code.", "cubic_cell_side_angstrom": 10.469, "positions_angstrom": {"Al": [[1.16, 1.11, 9.6], [7.48, 8.83, 8.27], [5.97, 8.0, 5.41], [0.75, 3.84, 6.19], [8.98, 3.95, 3.14], [2.22, 6.86, 9.36], [9.15, 10.28, 0.26], [6.41, 2.61, 4.44], [0.01, 8.63, 8.85], [10.11, 9.37, 5.95], [1.78, 4.29, 0.08], [6.04, 5.46, 3.39], [9.51, 2.69, 0.22], [6.82, 3.82, 9.26], [9.42, 1.65, 4.85], [7.79, 1.24, 2.46], [1.05, 8.54, 1.23], [7.0, 6.02, 7.17], [9.79, 6.34, 6.84], [9.85, 1.68, 7.82], [9.25, 9.22, 3.02], [2.79, 1.96, 7.3], [2.31, 9.45, 7.28], [4.25, 2.51, 10.24], [7.56, 0.12, 5.61], [6.15, 9.72, 0.63], [8.57, 6.57, 3.86], [4.62, 5.42, 0.41], [8.17, 4.04, 6.24]], "B": [[7.03, 7.79, 2.5], [9.32, 4.4, 8.56], [3.81, 7.28, 4.82], [3.37, 10.41, 0.81], [1.92, 2.38, 4.81], [0.73, 5.82, 2.43], [5.04, 1.42, 2.0]], "Ca": [[4.94, 7.7, 8.6], [8.14, 6.3, 0.11], [4.23, 0.35, 4.71], [5.63, 1.05, 7.96], [4.01, 7.74, 2.31], [3.38, 4.05, 3.14], [0.86, 1.57, 2.37], [1.25, 7.15, 4.69], [4.34, 4.68, 6.37]], "N": [[4.26, 8.55, 4.81], [8.2, 3.06, 4.69], [0.5, 2.57, 4.71], [3.34, 6.09, 4.53], [6.92, 9.17, 6.53], [9.11, 2.48, 1.99], [6.73, 4.2, 7.43], [6.58, 7.23, 3.81], [9.66, 3.52, 7.36], [4.71, 0.12, 1.34], [8.65, 3.96, 9.75], [8.33, 5.92, 5.81], [9.7, 1.16, 9.63], [2.55, 3.12, 5.91], [6.05, 1.54, 2.99], [8.51, 0.26, 3.9], [8.42, 7.77, 2.27], [9.27, 0.56, 6.44], [10.12, 5.49, 3.27], [10.36, 9.88, 1.62]], "O": [[6.13, 8.13, 1.45], [3.46, 0.31, 7.01], [4.25, 2.46, 1.61], [2.75, 7.88, 7.99], [8.87, 9.01, 9.46], [1.38, 9.37, 5.81], [5.49, 6.69, 6.56], [10.01, 8.08, 7.24], [1.52, 4.88, 1.74], [1.27, 7.18, 2.35], [2.8, 0.9, 10.44], [3.71, 6.86, 10.35], [6.2, 1.34, 5.72], [1.6, 5.28, 9.17], [6.0, 2.36, 9.85], [0.82, 7.72, 10.12], [5.45, 4.11, 4.42], [7.62, 0.1, 1.07], [0.75, 5.59, 6.18], [2.65, 1.75, 3.83], [3.91, 2.51, 8.46], [6.12, 5.24, 10.08], [0.94, 2.73, 0.2], [1.18, 9.92, 8.65], [6.15, 9.57, 9.31], [3.53, 4.11, 0.04], [4.81, 5.56, 2.13], [2.67, 9.29, 1.18], [7.64, 5.07, 2.8], [1.2, 1.86, 7.98], [9.7, 8.33, 4.55], [7.19, 7.14, 8.53], [9.47, 5.77, 8.46]]}}, "density": {"method": "The volume that VASP's r²SCAN+rVV10 gave after the learned potential's quench.", "known_error": "It was 4% from the measured density (root mean square) in 45 oxide glasses and dense films.", "g_per_cm3": 2.93}, "thermal_conductivity": {"method": "Calculated by the harmonic theory of Allen and Feldman, in r²SCAN+rVV10 without spin, by our plane-wave PAW DFT code. That relaxed the cell's atoms again at its volume, to 0.003 eV/Å, and found its force constants by perturbation theory, at 500 eV and Γ. They were interpolated to 4×4×4 wavevectors, with the long-ranged forces of the Born charges. A mode's diffusivity sums its couplings to the others by the heat flux, and we gave that sum's delta function a Gaussian's standard deviation of 1.5 meV, which is four spacings of the lower half of the modes. The modes have Bose–Einstein statistics, and the structure is frozen at every temperature. Anharmonicity, the long free paths of sound waves, any electrons' heat and a film's interfaces are left out.", "known_error": "It usually reads low, and it failed its check on films. For about 55 bulk oxide glasses at room temperature, it gave a median 0.8 of the measured value, and 0.65 to 1.1 for eight in ten. About a quarter of those were measured as diffusivities, which we multiplied by our own heat capacities. For 19 oxide and nitride films the median was 0.8 too, but that range was 0.5 to 1.6, and it predicted the changes between one laboratory's films no better than assuming none. In–Zn and In–Ga–Zn oxides read 0.45 to 0.75, and no oxide of Hf or Zr could be checked. Other temperatures are nearly unchecked, and the cold values can be much lower still, as Si₃N₄'s was at 100 K.", "at_300_k_w_per_m_k": 1.13, "along_x_y_and_z_at_300_k_w_per_m_k": [1.08, 1.17, 1.13], "by_temperature_w_per_m_k": {"100 K": 0.485, "150 K": 0.733, "200 K": 0.911, "250 K": 1.04, "300 K": 1.13, "400 K": 1.25, "500 K": 1.31, "600 K": 1.35}}, "dielectric_response": {"method": "Perturbation theory in r²SCAN+rVV10 by our DFT code, on a shifted 2×2×2 mesh, with the ions' part from the harmonic modes at Γ. One soft mode can dominate that part in a cell.", "known_error": "These weren't themselves checked against measurements. In 356 oxide cells both constants were a median 2% above those of a method in VASP, whose static constant erred by about 25% against measured oxides. That one was 1.6 to 1.8 times too high for five of nine films with much La or Zr, and only 0.4 to 0.6 of the four highest measured constants, those of Nb₂O₅, SrTa₂O₆, LaLuO₃ and a bismuth borate.", "electronic_dielectric_constant": 3.34, "static_dielectric_constant": 9.91, "mean_born_charges_e": {"Al": 2.6, "B": 1.83, "Ca": 2.41, "N": -2.26, "O": -1.96}}, "notes_on_the_results": {"caution": ["In this cell, as last relaxed in r²SCAN+rVV10 by our DFT code, boron has only two neighbours within 2 Å at 1 of 7 sites. The learned potential's fast quench often leaves such atoms, which a real glass needn't have. In r²SCAN+rVV10, cells with them typically have a harmonic mode at 1,800 to 2,100 cm⁻¹, which cells without them lack."]}, "run_times": ["r²SCAN+rVV10 relaxation, perturbation theory with a field and Allen–Feldman sums in our DFT code (98 atoms): 326 s on 16 vCPUs (AMD EPYC)."]}